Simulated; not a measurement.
{"formula": "Li2ScNpCl8", "space_group": "P2/m", "property": "effective masses", "method": {"name": "r²SCAN+rVV10 without spin–orbit coupling or phonons, as the bare bands' conductivity masses, averaged over each edge's carriers at 300 K", "program": "The DFT code and BoltzTraP2 26.3.1"}, "notes": ["A carrier's mass is the harmonic mean over directions.", "The distance to the next band is the least at one k-point, among the states within 0.1 eV of the edge.", "A density-of-states mass is that of one band with both spins which would hold as many carriers.", "The moments are held in their order, which a real crystal may have lost at 300 K. Another order, even of nearly the same energy, can halve or double a heavy mass.", "Values are capped at 50 mₑ. A heavier mass is only rough, and the interpolation's noise can make it far too light.", "In reality an actinide's 5f bands are much changed by spin–orbit coupling and by correlation, which are left out, so the figures for any edge that is made of them are only a rough guide.", "Coordinates of k are in the reciprocal axes of the conventional cell.", "The remaining notes are on the crystal's structure and ground state.", "A partly filled 5f shell has several states in r²SCAN, and a calculation can end in one that is up to 0.1 eV per atom above the lowest, with another gap and another ranking of the magnetic orders.", "The ground state's moments on neptunium are the spins alone, without the orbital moments that spin–orbit coupling brings. The real moments on neptunium, and their order, may be quite different, or they may vanish.", "r²SCAN puts the filled 5f levels of neptunium too high and the empty ones too low, so the real gap may be much wider than r²SCAN's, as it was by 1.5 to 2 eV in our tests of three dioxides.", "With spin–orbit coupling a gap in r²SCAN+rVV10 is usually too narrow, so it needn't be nearer the real one than the gap without.", "r²SCAN+rVV10 can choose the wrong magnetic order, or give one to a crystal that really has none."], "caution": "Some of these results are doubtful; see the notes after them.", "values": {"electron_mass_mₑ": 1.8, "electron_masses_by_direction_mₑ": {"along b": 0.63, "along a": 21, "normal to the ab plane": 38}, "electron_density_of_states_mass_mₑ": 2.9, "effective_density_of_conduction_states_at_300_K_per_cm3": 1.3e+20, "conduction_bottom_at": "Γ", "distance_to_the_next_conduction_band_of_its_spin_eV": 0.38, "distance_to_the_conduction_bottom_of_the_other_spin_eV": 0.17, "hole_mass_mₑ": 4.9, "hole_masses_by_direction_mₑ": {"along [101]": 1.7, "at 3° from [10−1]": "over 50", "along b": "over 50"}, "hole_density_of_states_mass_mₑ": 6.5, "effective_density_of_valence_states_at_300_K_per_cm3": 4.2e+20, "valence_top_at": "zone-boundary point k = (0, 0.5, 0)", "distance_to_the_next_valence_band_of_its_spin_eV": 0.15, "distance_to_the_valence_top_of_the_other_spin_eV": 2.42}, "structure": {"cell": {"a": 5.922, "b": 7.833, "c": 6.178, "beta": 91.76}, "sites": [["Li", "2i", 0, 0.2402, 0], ["Sc", "1g", 0.5, 0, 0.5], ["Np", "1h", 0.5, 0.5, 0.5], ["Cl", "2m", 0.2386, 0, 0.1805], ["Cl", "2n", 0.2208, 0.5, 0.1504], ["Cl", "4o", 0.2653, 0.2286, 0.6672]], "relaxed_in": "r²SCAN+rVV10", "starting_structure": "a calculated one from the Alexandria database"}, "ground_state": {"method": "r²SCAN+rVV10", "program": "dft", "energy_above_hull_meV_per_atom": 72, "magnetic_order": "ferromagnetic", "kind_of_order_is_decided_in_this_method": false}, "notes_on_the_results": {"notes": ["The valence band comes within 0.02 eV of its top at Γ too.", "Holes, whose edge lies at the zone-boundary point k = (0, 0.5, 0): 1.69 mₑ along [101], 70 at 3° from [10−1] and 520 along b, with a harmonic mean of 4.94. Their band comes within 0.02 eV of that edge at Γ, where the gap counts as direct. Their density-of-states mass, that of one band with both spins which would hold as many carriers as all their valleys do, is 6.51 mₑ. At the edge's own wavevector, the next band of its spin lies 0.32 eV lower. Among the states within 0.1 eV of the edge, that vertical distance falls to about 0.15 eV. The other spin's edge lies about 2.42 eV lower.", "The gap of these bands, 1.28 eV, is well under HSE06's, 2.69, so their edges may be other states than the real ones, or have other shapes.", "The remaining notes are on the crystal's structure and ground state.", "The magnetic order is undecided, since the lowest states are too close to rank with confidence.", "The gap depends on the order: in r²SCAN+rVV10 and on the same k-points, another state, with opposed spins and no net moment, has a gap that is 0.16 eV wider."], "on_the_method": {"known_error": "We have no test on magnets or on bands as narrow as its holes', whose masses depend strongly on the functional, and whose real carriers often hop as small polarons."}}, "run_times": {"this_property": ["r²SCAN+rVV10 single point with band energies, 5 runs (12 atoms, 144 k-points, spin-polarised): from 44 s (bands at 288 k-points) to 4.3 min (bands at 320 k-points) on 16 vCPUs, summing to 9.1 min.", "BoltzTraP2, band interpolation and Boltzmann transport (12 atoms, 8 bands, 569 irreducible k-points): 7 s on 4 vCPUs (Intel Xeon).", "Together these used 2.4 vCPU-hours."]}}